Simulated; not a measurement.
{"formula": "BiCoO3", "space_group": "P4mm", "property": "magnetic ordering temperature, exchange couplings and magnons", "method": {"name": "r²SCAN linear response, with a classical Monte Carlo", "program": "The DFT code and UppASD 6.0.2", "known_error": "On insulators it came within a fifth of the measured ordering temperature for 10 of 16 in our first test, but within a quarter for only 3 of 11 in a second, where it gave 0.5 to 5 times the measured one."}, "notes": ["The spins are turned slightly, with all the electrons free to relax, and the energy is mapped on E = −Σ J e·e over pairs of unit vectors, so a positive J favours parallel spins.", "The magnons are from linear spin-wave theory without anisotropy.", "The response is on a k-mesh of 128 points, with 112 empty bands and a smearing of 0.05 eV.", "The response leaves out the U with which the crystal was relaxed.", "The Curie–Weiss temperature is much rougher than an ordering temperature, and can have the wrong sign where couplings compete.", "A coupling's neighbours are the number of such pairs that an atom of its first site has, on average.", "With the same couplings, quantum spins S would have mean-field and Curie–Weiss temperatures (S + 1)/S times as large as these classical ones.", "An element's sites are numbered as they come in the structure.", "The values leave out spin–orbit coupling.", "The remaining notes are on the crystal's structure and ground state.", "In our tests on oxides, the gap in r²SCAN with a U missed measured ones by 0.5 eV on average, and was about as often too wide as too narrow.", "With spin–orbit coupling a gap in r²SCAN+U is usually too narrow, so it needn't be nearer the real one than the gap without.", "r²SCAN+U can choose the wrong magnetic order, or give one to a crystal that really has none."], "structure": {"cell": {"a": 3.723, "c": 4.76}, "sites": [["Bi", "1a", 0, 0, 0], ["Co", "1b", 0.5, 0.5, 0.4265], ["O", "1b", 0.5, 0.5, 0.7932], ["O", "2c", 0.5, 0, 0.2711]], "relaxed_in": "r²SCAN+U (U = 2.3 eV on Co)", "starting_structure": "a calculated one from the Alexandria database"}, "values": {"neel_temperature_K": 438, "mean_field_temperature_K": 676, "curie_weiss_temperature_K": -781, "model_keeps_the_order": true, "magnon_bandwidth_meV": 93, "fastest_magnon_speed_km_per_s": 38, "slowest_magnon_speed_km_per_s": 22, "mean_spins_with_what_they_induce_μB": {"Co": 3.76}, "chief_couplings": [{"pair": "Co–Co", "distance_Å": 3.72, "neighbours": 4, "spins": "opposed", "J_meV": -42.2}, {"pair": "Co–Co", "distance_Å": 5.27, "neighbours": 4, "spins": "parallel", "J_meV": -3.0}, {"pair": "Co–Co", "distance_Å": 6.04, "neighbours": 8, "spins": "opposed", "J_meV": -2.3}]}, "measured": ["Measured: Néel temperature 470 K (tetragonal perovskite, neutron powder diffraction).", "Measured: Néel temperature 470 K (C-type)."], "ground_state": {"method": "r²SCAN+U", "program": "dft", "energy_above_hull_meV_per_atom": 42, "magnetic_order": "antiferromagnetic"}, "notes_on_the_results": {"notes": ["In this calculation it is an insulator. The moment on O1 (0.40 μB) counts as induced, and not as a spin.", "All of one atom's couplings add up to: Co +175 meV. In such a sum each counts as positive where it favours this order. The model fades them out between 7 and 14 Å, and each sum is of the faded ones, though the chief couplings are given whole. In the model, parallel spins lie 188 meV per spin above this order, with the structure held.", "In the model this order is stable against every small turn, so no spiral, canting or other order lies lower."]}, "run_times": {"this_property": ["r²SCAN single point (10 atoms, 108 k-points, spin-polarised, light settings): 19 s on 4 vCPUs (AMD EPYC).", "r²SCAN single point with exchange couplings (10 atoms, 128 k-points, spin-polarised): 70 s on 16 vCPUs (AMD EPYC).", "UppASD, classical Heisenberg Monte Carlo temperature scan with the model's ground state and spin waves (2 spins and 160 couplings per cell, supercells of some thousands of spins): 24 s on 16 vCPUs (AMD EPYC).", "Together these used 26 vCPU-minutes."]}}